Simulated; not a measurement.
{"formula": "CrNi2Pd9", "space_group": "P4/mmm", "property": "magnetic ground state among collinear orders", "method": {"name": "r²SCAN", "program": "dft", "known_error": "On metals of V to Ni other than oxides and halides in our tests, it told rightly whether a magnet has a net moment or is an antiferromagnet in 82 of 96, made strong magnets' net moments 14% too large on average, and gave moments to 13 of 22 that have no magnetic order. Its competing phases and elements may have used any of our builds. Put on one zero, their energies agreed within 0.13 meV per atom in nine of ten, but about one magnetic run in fifty ended in another state."}, "notes": ["The moments are spins alone, and a site's is that within a sphere whose radius is about 0.4 of its atom's shortest bond.", "r²SCAN puts the magnetic metals Cr, Fe and Co too low in energy beside many of their compounds, so one that has been made can seem unstable, most of all where that element is among its competing phases.", "Plain r²SCAN's moments in the antiferromagnetic metals that we tested were about right where the measured ones are large, but 1 to 2 μB too high where those are about 2 μB or less. Plain r²SCAN also gives moments, small or large, to many metals that have no magnetic order."], "caution": "Some of these results are doubtful; see the notes after them.", "structure": {"cell": {"a": 3.852, "c": 11.524}, "sites": [["Cr", "1a", 0, 0, 0], ["Ni", "2g", 0, 0, 0.336], ["Pd", "1c", 0.5, 0.5, 0], ["Pd", "2e", 0, 0.5, 0.5], ["Pd", "2h", 0.5, 0.5, 0.3351], ["Pd", "4i", 0, 0.5, 0.17]], "relaxed_in": "r²SCAN", "starting_structure": "a calculated one from the Alexandria database"}, "values": {"magnetic_order": "antiferromagnetic", "kind_of_order_is_decided_in_this_method": true, "net_moment_μB_per_formula_unit": 0.0, "site_moments_μB": {"Cr": [3.33, -3.33], "Ni": [1.1, -1.1]}, "list_of_orders": [{"order": "the ground state's order (spins opposed in all of the Ni–Ni pairs at 3.75 Å, all of the Cr–Cr pairs at 3.84 Å and none of the Cr–Ni pairs at 3.92 Å)", "energy_meV_per_magnetic_atom": -25}, {"order": "parallel spins on Cr with Ni opposed", "energy_meV_per_magnetic_atom": -19.5}, {"order": "spins opposed in none of the Ni–Ni pairs at 3.75 Å, all of the Cr–Cr pairs at 3.84 Å and none of the Cr–Ni pairs at 3.92 Å", "energy_meV_per_magnetic_atom": -16.0}, {"order": "parallel spins", "energy_meV_per_magnetic_atom": 0}]}, "ground_state": {"method": "r²SCAN", "program": "dft", "energy_above_hull_meV_per_atom": 45}, "notes_on_the_results": {"notes": ["By their coarse meshes of k-points, the list's energies can be several meV off.", "Spins are opposed in all of the Ni–Ni pairs at 3.78 Å and in all of the Cr–Cr pairs at 3.85 Å.", "This is the lowest state found from seven collinear starts. The list's distances and energies, per Cr or Ni atom, are from rougher runs with fewer k-points, on the structure relaxed from parallel spins. With the two compared states relaxed and with the full k-points, this state lies 6.8 meV per Cr or Ni atom below the state whose large Cr spins are parallel. The list leaves out further states, from +17.5 up."]}}